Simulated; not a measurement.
{"formula": "SiS2", "space_group": "P2_1/c", "property": "point defect", "of": {"defect": "S on Si's site"}, "method": {"name": "r²SCAN+rVV10 supercell at one k-point, searched from several starting structures in PBEsol, corrected for its size, and set against HSE06's band edges", "program": "VASP 6.6.1, with our DFT code for the band edges and the permittivity, and pydefect 0.10.1 for the correction", "known_error": "This sort of defect wasn't checked systematically, but donors' levels deeper than 0.1 eV were 0.4 eV from measured ones on average, and anion vacancies' 0.6 eV; formation energies were 0.5 eV off for Schottky and Frenkel pairs, nearly all in halides, and a like calculation of neutral oxygen vacancies was 0.8 eV off."}, "notes": ["Charges from +2 to −2 were calculated, in a supercell of 48 atoms whose images lie 10.8 Å apart. There, at one mean-value k-point, away from Γ, VASP relaxed 17 defect structures with PBEsol, and then, with r²SCAN+rVV10, the best at each charge that the defect held. A relaxation stops, often at its first step in the second functional, once it is predicted to gain under 4 meV more in the first or 8 meV in the second, and that gain is counted. One that runs out of steps may have up to 50 meV left. The size correction (after Kumagai and Oba) uses a static permittivity of 4.1 to 6.7 by axis.", "The remaining notes are on the crystal's structure and ground state.", "The gap in r²SCAN+rVV10 is typically 20 to 30% too narrow, by our tests."], "caution": "Some of these results are doubtful; see the notes after them.", "values": {"host_band_gap_eV": 4.08, "stable_charges": [2, 1, 0, -1, -2], "transition_levels": [{"charges": "+2/+1", "above_valence_band_eV": 0.77, "below_conduction_band_eV": 3.31, "kind": "electron localised at the defect"}, {"charges": "+1/0", "above_valence_band_eV": null, "below_conduction_band_eV": null}, {"charges": "0/-1", "above_valence_band_eV": 2.56, "below_conduction_band_eV": 1.53}, {"charges": "-1/-2", "above_valence_band_eV": 2.67, "below_conduction_band_eV": 1.41}], "formation_energy_with_fermi_level_at_valence_band_top_eV": {"+2": 0.14, "+1": 0.91, "0": 2.07, "-1": 4.62, "-2": 7.3}, "formation_energy_with_fermi_level_in_mid_gap_eV": 2.07, "growth_for_these_energies": {"favours_the_defect": "most", "chemical_potentials_from_elements_at_0_K_eV": {"S": 0.0, "Si": -2.26}, "in_equilibrium_with": ["elemental S"]}, "opposite_growth": {"chemical_potentials_from_elements_at_0_K_eV": {"S": -1.13, "Si": 0.0}, "in_equilibrium_with": ["elemental Si"], "adds_to_formation_energy_eV": 3.39}, "unpaired_electrons": {"+2": 0, "+1": 1, "0": 0, "-1": 1, "-2": 0}, "capture_of_a_carrier": {"charge_before": -1, "captures": "hole", "zero_phonon_line_eV": 2.56, "relaxation_energy_eV": 0.81, "mean_phonon_energy_meV": 26, "huang_rhys_factor": 31.0, "classical_barrier_to_nonradiative_capture_eV": 0.93, "emission_peak_if_radiative_eV": 1.74, "emission_width_at_300_K_eV": 0.5}}, "structure": {"cell": {"a": 6.192, "b": 7.814, "c": 5.843, "beta": 103.78}, "sites": [["Si", "4e", 0.1223, 0.1352, 0.1171], ["S", "4e", 0.2286, 0.6065, 0.5115], ["S", "4e", 0.2521, 0.1412, 0.4903]], "relaxed_in": "r²SCAN+rVV10", "starting_structure": "a calculated one from the Materials Project"}, "ground_state": {"method": "r²SCAN+rVV10", "program": "our DFT code", "energy_above_hull_meV_per_atom": 0, "magnetic_order": "none"}, "notes_on_the_results": {"notes": ["Aligned by the mean electrostatic potential, HSE06's valence-band top lies 0.45 eV below r²SCAN+rVV10's, and its conduction-band bottom 0.25 eV above r²SCAN+rVV10's, whose gap is 3.38 eV with the supercell's settings. Unless it is said below, a deep level stays put while those edges move, so its depth changes by that edge's shift.", "At the level (+2/+1) the electron is localised in an antibonding orbital around one S (one with 1 Si neighbour). Its energy is taken from the orbital that it fills, in the distorted cell with that orbital empty, since r²SCAN would spread it out, and moves with the conduction-band bottom from r²SCAN to HSE06. The level (+1/0) isn't settled, since if the localised electron comes out too deep, it comes out too near the conduction band. The crossing (+2/0) doesn't depend on that, and lies 0.97 eV above the valence-band top.", "At a charge of +2, it has 3 S at 2.08 Å, where Si had 4 S at 2.14 Å (of which 1 S is now 3.25 Å away), and lies 0.5 Å off the site, and one S atom has moved 1.3 Å away from the defect's site. At a charge of 0, it has 4 S at 2.08 to 2.46 Å, where Si had 4 S at 2.14 Å, and lies 0.5 Å off the site. At a charge of −1, with one unpaired electron and 80% of the atoms' spin on two S, it has 3 S at 2.07 to 2.44 Å, where Si had 4 S at 2.14 Å (of which 1 S is now 2.81 Å away), and lies 0.8 Å off the site. At a charge of −2, it has 2 S at 2.08 Å, where Si had 4 S at 2.14 Å (of which 2 S are now 2.85 to 3.37 Å away), and lies 1.1 Å off the site, and 3 S atoms have moved 0.5 to 0.7 Å off their sites. At a charge of +1 the defect has the localised electron. 42% of its orbital is on one S, with 32% on another S nearby. The first S's bond to Si, of 2.18 Å, shortens by 0.11 Å. Another bond of 2.08 Å, between two S, lengthens by 0.51 Å.", "At a charge of −1 the defect can capture a hole from the valence-band top, which frees 2.56 eV. The atoms then move, by 4.8 amu^½ Å in mass-weighted distance, and give 0.81 eV to phonons, so the emission peaks at 1.74 eV. Of that relaxation, 0.09 eV is the correction for the cell's size, mostly for the ions' polarisation beyond it. The motion and its forces are only those within the cell. By the forces that set off that motion, the phonons' mean energy is 26 meV, and so the Huang–Rhys factor is 31. That makes the band 0.34 eV wide at half its height in the cold, and 0.50 eV at 300 K. The two states' parabolas cross 0.93 eV up, which is the classical barrier to capture without light. Any error in HSE06's gap passes into these energies. Stiff modes rule the phonons' mean energy, so the Huang–Rhys factor is a lower bound. In our tests in GaN, this method's emission peaks were 0.15 to 0.9 eV too low.", "These numbers aren't settled, and are only for information. Counted from the valence-band top, the runs put the level (+1/0) at 1.16 eV.", "With the Fermi level less than 0.43 eV below the conduction-band bottom its energy is below zero, so it would form until it had pushed the Fermi level back.", "The charges +1 and −1 are stable by 0.19 eV at most, which is within this method's error, so they may not all be stable. Only the nearest neighbours are listed, so longer bonds may be left out. HSE06 often makes so wide a gap too narrow, by a few tenths of an eV or, in the widest, by over 2 eV, so levels may lie further from one edge or both than is given, and one just inside the true gap may be missed. The edges' error also passes into the formation energies of charged states, and of those with a shallow or localised carrier."]}, "run_times": {"this_property": ["Our DFT code, r²SCAN single point, 2 runs (12 atoms): 7 s (36 k-points) and 8 s (150 k-points) on 4 vCPUs.", "Our DFT code, r²SCAN single point with band energies, 3 runs (12 atoms): from 8 s (36 k-points, bands at 20 k-points) to 20 s (36 k-points, bands at 109 k-points) on 4 vCPUs (Intel Xeon), summing to 38 s.", "Our DFT code, HSE06 single point with band energies (12 atoms, 20 k-points, bands at 5 k-points): 48 s on 16 vCPUs (AMD EPYC).", "Our DFT code, r²SCAN DFPT Γ-point phonons, permittivity and Born charges with their ground state (12 atoms, 36 k-points, further k-points of its own for the field's response): 50 s on 4 vCPUs (Intel Xeon 6975P-C).", "pydefect, finite-size charge corrections, 24 runs: 2 to 4 s each on 4 vCPUs, summing to 57 s.", "Its runs, timed or not, include those on the perfect crystal, and any on an element, but not those behind its hull of competing phases."]}}